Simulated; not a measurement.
{"formula": "MgHf2Ni9", "space_group": "P4/mmm", "property": "magnetic ground state among collinear orders", "method": {"name": "r²SCAN", "program": "dft", "known_error": "On metals of V to Ni other than oxides and halides in our tests, it told rightly whether a magnet has a net moment or is an antiferromagnet in 82 of 96, made strong magnets' net moments 14% too large on average, and gave moments to 13 of 22 that have no magnetic order. Its competing phases and elements may have used any of our builds. Put on one zero, their energies agreed within 0.13 meV per atom in nine of ten, but about one magnetic run in fifty ended in another state."}, "notes": ["The moments are spins alone, and a site's is that within a sphere whose radius is about 0.4 of its atom's shortest bond.", "A label such as Ni1 counts that element's sites, in the structure's order.", "The values with spin–orbit coupling rest on a further run, with no atom moved and the spins started along c. All the others leave it out.", "Moments that are too large can reverse the polarisation's sign, as they do in iron.", "In our tests r²SCAN made most magnetic metals' net moments too large, a few by over half. A weak moment can be several times too large, and even a large one may not be real."], "caution": "Some of these results are doubtful; see the notes after them.", "values": {"magnetic_order": "ferromagnetic", "kind_of_order_is_decided_in_this_method": true, "net_moment_μB_per_formula_unit": 1.26, "magnetisation_T": 0.099, "site_moments_μB": {"Hf": -0.04, "Ni1": 0.55, "Ni3": 0.03, "Ni4": 0.26}, "spin_polarisation_at_fermi_level_percent": -71, "with_spin_orbit": {"sizes_of_spin_moments_μB": {"Ni": {"from": 0.01, "to": 0.56}}, "net_spin_moment_μB_per_formula_unit": 1.3}, "without_it_on_the_same_k_points": {"sizes_of_spin_moments_μB": {"Ni": {"from": 0.01, "to": 0.56}}, "net_spin_moment_μB_per_formula_unit": 1.29}, "list_of_orders": [{"order": "parallel spins", "energy_meV_per_magnetic_atom": 0}, {"order": "spins opposed in none of the Ni1–Ni1 pairs at 3.67 Å and all of the Ni4–Ni4 pairs at 7.41 Å", "energy_meV_per_magnetic_atom": 3.9}, {"order": "spins opposed in half of the Ni1–Ni1 pairs at 3.67 Å (0.3 μB on only 1/5 of the Ni)", "energy_meV_per_magnetic_atom": 115}]}, "structure": {"cell": {"a": 3.673, "c": 10.934}, "sites": [["Mg", "1a", 0, 0, 0], ["Hf", "2g", 0, 0, 0.3282], ["Ni", "1c", 0.5, 0.5, 0], ["Ni", "2e", 0, 0.5, 0.5], ["Ni", "2h", 0.5, 0.5, 0.332], ["Ni", "4i", 0, 0.5, 0.1612]], "relaxed_in": "r²SCAN", "starting_structure": "a calculated one from the Alexandria database"}, "ground_state": {"method": "r²SCAN", "program": "dft", "energy_above_hull_meV_per_atom": 38}, "notes_on_the_results": {"notes": ["By their coarse meshes of k-points, the list's energies can be several meV off.", "The polarisation is averaged over about 0.1 eV, and is negative since it favours the minority spin.", "This is the lowest state found from 16 collinear starts. The list's distances and energies, per magnetic atom, are from rougher runs with fewer k-points, on the structure relaxed from parallel spins. With the full k-points, and relaxed only where that promised a gain, the best other state lies 4.9 meV per magnetic atom higher. The list leaves out further states, from +123 up. The atoms that count as magnetic here are 1/9 of the Ni."]}}